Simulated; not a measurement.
{"formula": "NaFePO4", "space_group": "Pnma", "property": "dielectric response", "method": {"name": "r²SCAN+U (U = 2.5 eV on Fe) finite displacements for the vibrations and the Born charges, by forces and Berry phases, and HSE06 perturbation theory for the electronic permittivity, at 0 K, in its magnetic order", "program": "dft", "known_error": "In our tests of this method on magnetic insulators in which HSE06 gave a value, most of them with a U, the electronic permittivity was typically 5% from the measured one (12 crystals, whose mean errors reached 10%), and the static one typically 7% (15, many measured at room temperature, whose mean errors reached 21%)."}, "notes": ["Perturbation theory here doesn't take r²SCAN with spin, so the electronic permittivity is HSE06's, on the same structure.", "The indices and the reflectance, at normal incidence, hold well below the gap and above the vibrations, and the polarisability is by Clausius and Mossotti's relation. A single permittivity is a mean over directions, and the single index and the reflectance follow from the mean electronic permittivity. The principal indices are listed lowest first, and the birefringence is their spread.", "Tensors have x along a and y in the plane of a and b, and a Born tensor is that of the atom at its site's listed position, with a row for each direction of the field. An element's sites are numbered in the structure's order.", "The listed frequencies are harmonic, at Γ and transverse, with each degenerate set given once. Stability away from Γ wasn't calculated.", "The remaining notes are on the crystal's structure and ground state.", "In our tests on oxides, the gap in r²SCAN with a U missed measured ones by 0.5 eV on average, and was about as often too wide as too narrow.", "r²SCAN+U can choose the wrong magnetic order, or give one to a crystal that really has none."], "caution": "The crystal's structure or ground state is in some doubt; see the notes after the results.", "values": {"static_permittivity": 10.5, "electronic_permittivity": 2.86, "ionic_permittivity": 7.6, "refractive_index": 1.69, "principal_refractive_indices": [1.677, 1.696, 1.7], "birefringence": 0.023, "reflectance_below_the_gap": 0.066, "electronic_polarisability_Å3_per_formula_unit": 7.1, "static_permittivity_tensor": [[12.1, 0, 0], [0, 9.91, 0], [0, 0, 9.35]], "electronic_permittivity_tensor": [[2.88, 0, 0], [0, 2.81, 0], [0, 0, 2.89]], "born_charges_e": [{"site": "Na", "mean": 1.1, "tensor": [[1.12, 0, -0.01], [0, 1.07, 0], [-0.04, 0, 1.11]]}, {"site": "Fe", "mean": 2.41, "tensor": [[2.3, 0.15, 0.37], [-0.16, 2.41, -0.3], [0.28, 0.1, 2.52]]}, {"site": "P", "mean": 3.59, "tensor": [[3.75, 0, 0.08], [0, 3.29, 0], [-0.23, 0, 3.72]]}, {"site": "O1", "mean": -1.8, "tensor": [[-2.74, 0, -0.06], [0, -1.49, 0], [0.13, 0, -1.18]]}, {"site": "O2", "mean": -1.77, "tensor": [[-1.47, 0, -0.56], [0, -1.39, 0], [-0.54, 0, -2.45]]}, {"site": "O3", "mean": -1.76, "tensor": [[-1.48, -0.37, -0.43], [-0.42, -1.94, -0.65], [-0.47, -0.59, -1.86]]}], "infrared_active_frequencies_cm-1": [85, 86, 113, 137, 152, 156, 176, 180, 195, 202, 205, 205, 220, 232, 232, 242, 249, 331, 341, 346, 420, 461, 462, 544, 546, 564, 575, 613, 943, 943, 989, 1005, 1034, 1038, 1054], "permittivity_that_each_adds": [0.95, 1.01, 0.84, 0.81, 0.0, 0.07, 0.54, 0.37, 0.01, 0.02, 0.53, 0.02, 0.03, 0.09, 0.19, 0.53, 0.18, 0.18, 0.21, 0.12, 0.01, 0.04, 0.03, 0.04, 0.06, 0.02, 0.03, 0.09, 0.03, 0.03, 0.17, 0.0, 0.19, 0.16, 0.03], "other_optical_frequencies_cm-1": [87, 98, 104, 109, 119, 137, 150, 154, 158, 179, 181, 187, 190, 192, 214, 222, 228, 236, 262, 266, 266, 283, 294, 329, 335, 431, 432, 434, 441, 459, 545, 554, 558, 559, 604, 616, 631, 941, 948, 979, 1016, 1020, 1053, 1069, 1092, 1120], "highest_polar_longitudinal_frequency_cm-1": 1150}, "measured": ["Measured: refractive index 1.695 (maricite, at 589 nm)."], "structure": {"cell": {"a": 9.005, "b": 6.854, "c": 5.034}, "sites": [["Na", "4c", 0.1499, 0.25, 0.4707], ["Fe", "4a", 0, 0, 0], ["P", "4c", 0.3245, 0.25, 0.9664], ["O", "4c", 0.1519, 0.25, 0.9557], ["O", "4c", 0.3838, 0.25, 0.2543], ["O", "8d", 0.1204, 0.5673, 0.3203]], "relaxed_in": "r²SCAN+U (U = 2.5 eV on Fe)", "starting_structure": "a measured one from the Crystallography Open Database"}, "ground_state": {"method": "r²SCAN+U", "program": "dft", "energy_above_hull_meV_per_atom": 0, "magnetic_order": "antiferromagnetic"}, "notes_on_the_results": {"notes": ["Of the 7.60 that the ions add to the mean permittivity, 1.01 comes from the vibration at 86 cm⁻¹ (kinetic energy 87% Fe), 0.95 from that at 85 cm⁻¹ (58% O, 19% Fe, 13% P and 10% Na) and 0.84 from that at 113 cm⁻¹ (38% Na, 31% Fe and 29% O). The polar vibrations' mean frequency, weighted by what each adds and taken over inverse squares, is 131 cm⁻¹.", "The lowest optical vibration's kinetic energy is 58% O, 19% Fe, 13% P and 10% Na, and the highest one's 60% O and 40% P.", "The structure's symmetry forbids piezoelectricity.", "For comparison, the crystal was relaxed again and calculated wholly in PBEsol, with a U of 3.5 eV on Fe. Its volume there is the same. Its gap on the k-mesh is then 3.24 eV. That gives a mean electronic permittivity of 3.18 and a static one of 12.0, with the lowest vibration at 75 cm⁻¹. That relaxation, and any run in PBEsol with phonons or Berry phases, count in this record's times, but not in its values.", "The remaining notes are on the crystal's structure and ground state.", "The lowest calculated mixture of competing phases rests on the fitted energy of Fe, with which that metal's compounds are usually off by 0.1 eV for each of its atoms, and seldom by over 0.3. Alloys and other metal-rich compounds of Fe are left out in r²SCAN+U, and one of them might lower the mixture."]}, "run_times": {"this_property": ["r²SCAN+U finite-difference Γ-point phonons with their ground state (28 atoms, 36 k-points, spin-polarised): 14 min on 16 vCPUs (AMD EPYC).", "r²SCAN+U single point with Berry-phase polarisation, 26 runs (28 atoms, 60 k-points, spin-polarised): 18 to 42 s each on 16 vCPUs (AMD EPYC), summing to 14 min.", "HSE06 single point (28 atoms, 12 k-points, spin-polarised): 3.6 min on 16 vCPUs (AMD EPYC).", "HSE06 DFPT permittivity and Born charges with their ground state (28 atoms, 12 k-points, further k-points of its own for the field's response, spin-polarised): 4.4 min on 32 vCPUs (AMD EPYC).", "PBEsol+U single point, 2 runs (28 atoms, 36 k-points, spin-polarised): 21 to 26 s each on 4 vCPUs (AMD EPYC).", "PBEsol+U single point (28 atoms, 120 k-points, spin-polarised): 21 s on 16 vCPUs (AMD EPYC).", "PBEsol+U search for the lowest filling of the orbitals (28 atoms, 12 k-points, spin-polarised, light settings): 51 s on 4 vCPUs (AMD EPYC).", "PBEsol+U relaxation (28 atoms, 36 k-points, spin-polarised, 6 steps): 20 s on 16 vCPUs (AMD EPYC).", "PBEsol+U single point with band energies, 2 runs (28 atoms, 120 k-points, spin-polarised): 20 s (bands at 25 k-points) and 34 s (bands at 93 k-points) on 16 vCPUs (AMD EPYC).", "PBEsol+U DFPT Γ-point phonons, permittivity and Born charges with their ground state (28 atoms, 36 k-points, further k-points of its own for the field's response, spin-polarised): 6.2 min on 16 vCPUs (AMD EPYC).", "Together these used 13 vCPU-hours."]}}